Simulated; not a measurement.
{"formula": "MgNi3C", "space_group": "Pm-3m", "property": "sound speeds, the Debye temperature, and rough estimates of the thermal conductivity", "method": {"name": "Christoffel's equation for sound, starting from the crystal as relaxed in LAK", "program": "VASP 6.6.1", "run_in": "LAK", "by_quantity": ["Debye temperature, longitudinal speed of sound, transverse speed of sound: LAK, from the elastic constants"], "in_general": "The elastic constants, from strained cells in the ground state's own method, give the speeds and the Debye temperature. Cahill's model gives the conductivity of a glass, and Slack's formula a rough one for the crystal, with no scattering calculated and the anharmonicity guessed from Poisson's ratio. In our test on 51 measured crystals, with r²SCAN's elastic constants, Slack's was typically off by a factor of 2.6, either way. The ground state's own program gives the stresses. Our own scripts fit the elastic constants to them, and apply the published formulas."}, "values": {"longitudinal_sound_speed_of_a_polycrystal_in_km/s": 6.44, "shear_sound_speed_of_a_polycrystal_in_km/s": 3.31, "Debye_mean_of_the_sound_speeds_in_km/s": 3.67, "highest_sound_speed_in_any_direction_in_km/s": 7.01, "lowest_sound_speed_in_any_direction_in_km/s": 2.86, "acoustic_impedance_of_a_polycrystal_in_MRayl": 40.5, "Debye_temperature_from_the_elastic_constants_in_K": 487, "least_lattice_thermal_conductivity_at_300_K_by_Cahill's_model_in_W/(m_K)": 1.2, "lattice_thermal_conductivity_at_300_K_by_Slack's_formula_in_W/(m_K)": null}, "structure": {"cell": {"a": 3.83}, "sites": [["Mg", "1a", 0, 0, 0], ["Ni", "3c", 0, 0.5, 0.5], ["C", "1b", 0.5, 0.5, 0.5]], "relaxed_in": "LAK", "starting_structure": "a calculated one from the Materials Project"}, "notes_on_the_results": {"notes": ["Sound, from the elastic constants by VASP's LAK: in a polycrystal 6.44 km/s lengthwise and 3.31 in shear, from a bulk modulus of 169 GPa, a shear modulus of 68.8 GPa and a density of 6.28 g/cm³. Its acoustic impedance is 40.5 MRayl.", "The three waves' speeds in km/s are 7.01, 2.86 and 2.86 along a. Over all directions they range from 2.86 to 7.01.", "Debye temperature: 487 K, from a mean speed of 3.67 km/s, which is over the single crystal's directions and weights the slowest waves most.", "Cahill's model gives 1.20 W/(m K) at 300 K for the conductivity that its lattice would have as a glass, which is roughly the least that it could have.", "In LAK it is a metal, whose electrons carry and scatter heat, so Slack's estimate is left out."], "on_the_method": {"caveats": ["Its ground state is ferrimagnetic by opposed spins, unequal in size or number, on sites that are all alike in the starting structure."]}}, "run_times": {"this_calculation": ["The learned potential PET-OMat, finite-difference Hessian to precondition DFT's relaxation, 5 runs (5 atoms): 1 s each on 4 vCPUs (AMD EPYC), summing to 5 s.", "VASP, LAK relaxation in a fixed cell for the elastic constants, 5 runs (5 atoms, 18×18×18 k-mesh, spin-polarised, 1 step): 8.0 to 75 min each on 32 vCPUs, summing to 3.3 h.", "Together these used 106 vCPU-hours."]}}